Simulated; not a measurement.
{"material": "amorphous SiO₂/largely crystalline HfO₂ with an oxide layer of 50% In and 50% Li", "family": "dipole layers between amorphous silica and largely crystalline hafnia", "design": {"dopant": "Li", "codopant": "In", "share": 50}, "added_cations_1e14_per_cm2": {"In": 3.63, "Li": 3.63}, "method": "Learned potentials made this structure. NEP89 quenched the two films, and PET-MAD relaxed them, and then, with every mass set to 25 u, melted the middle of the stack at 5000 K, held it at 3200 K for 4.5 ps, cooled it to 1400 K in 9 ps and then to 100 K, and relaxed it. r²SCAN at 500 eV (PAW, Γ point, dipole correction) then relaxed it for up to 12 steps, towards 0.12 eV/Å. Atoms tagged 0 stayed where the potentials put them, and those tagged 2 moved as one body. The undoped stacks' and crystalline oxides' values were calculated beforehand in the DFT code, with the same PAW files. A threshold shift is the vacuum step of a blank, which is the same stack with a layer of HfO₂, less this stack's.", "check_against_measurements": "This method missed its check: for six elements, differences between mean shifts were 0.32 V off, where 0.25 was allowed and predicting no change gives 0.44. That supports a large change's direction, and not its size. The other quantities are unchecked. No measured shift was compared for In. No measured shift was compared for Li.", "limits": "There is no silicon channel, gate metal or fixed charge, and the layer was put at the interface by hand. The potentials have no explicit long-range electrostatics. PET-MAD's energies favour large dipoles more than r²SCAN's do, so it probably exaggerates differences between layers. The slab's free faces can set its gap. The melt's height is fixed by an assumed volume for each oxide, which the added thickness mostly repeats.", "note": "This is one small glass. Its step scatters from glass to glass by 0.6 to 1.2 V, depending on the layer, so only the mean of many is a prediction. A state's shares are as the DFT code divides it among the atoms, and another division would give other shares.", "zero_of_the_shifts": "The blank only adds HfO₂ to HfO₂, which should shift nothing, yet its vacuum step lies 0.26 ± 0.05 V from that of the stack with no layer, for an unknown cause. So the zero of these shifts is unsure by about that much, and those from the blank were mostly more negative than the measured ones.", "threshold_shift_of_all_cells_V": {"mean": -0.662, "standard_error": 0.074, "cells": 127, "mean_from_the_stack_with_no_layer": -0.394}, "r2SCAN": {"vacuum_step_hafnia_less_silica_eV": -0.445, "slab_gap_eV": 3.342, "highest_filled_state_shares": {"Si": 0.0, "O": 0.95, "Hf": 0.04, "In": 0.0, "Li": 0.0}, "lowest_empty_state_shares": {"Si": 0.02, "O": 0.54, "Hf": 0.09, "In": 0.34, "Li": 0.02}, "threshold_shift_V": -1.472, "largest_force_left_eV_per_angstrom": 0.112, "dopants": {"In": {"effective_coordination_number": 4.87, "oxygen_bond_angstrom": 2.125, "share_of_its_oxygens_on_Si": 0.12, "share_of_its_oxygens_on_Hf": 0.94}, "Li": {"effective_coordination_number": 3.04, "oxygen_bond_angstrom": 1.96, "share_of_its_oxygens_on_Si": 0.64, "share_of_its_oxygens_on_Hf": 0.45}}, "Si_O_Si_bridges": 42, "oxygens_on_one_Si": 12, "O_O_bonds": 0}, "structure_from_the_learned_potentials": {"cell_angstrom": [10.5, 10.5, 28.0], "elements": "Si Si O O Si O Si O O O O O Si O O O Si O O O O Si O O Si O O O O O Si O O O O O O Si O O Si O O O Si O O O O O O Si O Si O O O Si O Si Si O Si Si Si Si Si O Si O Si O O O O Hf O Hf O O Hf O O Hf Hf Hf O Hf Hf O Hf O O O O O O O O Hf Hf O O O Hf Hf O Hf O O O O O Hf O O Hf Hf O O O Hf O O O O O Hf O O O Hf Hf O O O O Hf Hf Hf O O O O O In O Li O In Li In O O In O Li Li O O", "tags": "1110110010101001010011110011100110001110111001110010000001111010000001102221222211111211211112222121222122122211211222111121112111222122112121211111111111111111", "positions_angstrom": [[9.729, 7.67, 11.554], [2.775, 5.677, 15.769], [9.688, 7.501, 9.932], [8.092, 8.083, 7.625], [0.069, 2.223, 8.788], [9.997, 9.209, 11.938], [3.524, 4.917, 7.65], [3.116, 3.634, 6.706], [4.2, 3.113, 11.283], [4.098, 6.416, 5.159], [1.929, 4.144, 11.492], [0.769, 2.7, 5.73], [1.316, 2.977, 12.455], [2.774, 8.664, 6.129], [2.64, 6.227, 7.292], [7.695, 1.439, 9.504], [5.498, 5.743, 5.791], [10.276, 3.072, 10.126], [1.29, 6.825, 5.203], [4.812, 10.078, 5.723], [1.776, 9.607, 10.073], [3.356, 4.418, 10.796], [9.536, 2.088, 17.172], [3.944, 0.415, 10.652], [6.309, 0.128, 5.917], [5.06, 5.32, 7.297], [6.889, 7.631, 18.754], [2.892, 7.806, 12.607], [3.304, 4.518, 9.191], [6.863, 2.955, 7.36], [2.055, 2.389, 6.686], [5.226, 2.09, 9.158], [1.38, 1.485, 11.866], [10.346, 6.828, 7.544], [1.585, 2.335, 8.244], [8.13, 5.674, 8.638], [10.212, 3.444, 12.62], [7.498, 0.788, 10.999], [6.145, 1.428, 11.605], [6.619, 6.899, 5.735], [9.214, 3.07, 11.378], [10.232, 0.699, 9.118], [3.927, 8.275, 10.142], [3.594, 10.123, 8.158], [2.75, 7.057, 5.898], [8.153, 7.305, 11.948], [4.0, 5.814, 11.3], [7.339, 9.674, 10.967], [6.418, 1.572, 5.158], [9.166, 7.465, 5.303], [8.873, 1.408, 11.674], [3.431, 10.082, 6.551], [10.021, 4.987, 5.792], [7.791, 7.989, 6.018], [2.642, 0.963, 6.188], [6.151, 4.342, 5.184], [6.517, 0.387, 7.502], [1.64, 7.185, 13.485], [0.367, 6.848, 12.449], [3.325, 9.727, 9.71], [4.832, 1.76, 10.7], [9.66, 3.036, 7.713], [4.067, 7.418, 11.519], [9.029, 7.041, 8.464], [10.364, 6.546, 5.933], [6.956, 3.012, 5.727], [6.589, 1.735, 8.387], [8.534, 3.008, 5.33], [9.867, 3.431, 6.138], [7.979, 3.95, 11.037], [7.004, 8.506, 12.107], [7.341, 9.453, 5.464], [5.978, 7.425, 22.836], [8.371, 9.174, 20.829], [3.171, 0.424, 22.784], [5.527, 3.772, 17.297], [5.649, 2.174, 21.025], [9.788, 0.42, 21.314], [5.978, 0.425, 22.836], [3.121, 9.175, 20.827], [0.096, 7.49, 16.504], [8.412, 0.493, 15.007], [4.444, 3.685, 19.009], [5.537, 0.435, 17.61], [0.359, 0.322, 17.367], [7.122, 9.174, 22.414], [9.424, 9.231, 16.972], [8.174, 2.104, 18.76], [4.536, 7.424, 21.31], [7.164, 3.892, 18.711], [2.989, 9.229, 18.717], [9.519, 4.09, 15.396], [9.417, 7.487, 19.197], [5.649, 5.674, 21.024], [3.12, 2.175, 20.827], [0.729, 0.421, 22.84], [3.12, 5.677, 20.827], [1.242, 8.055, 14.806], [8.419, 3.925, 22.788], [7.867, 5.867, 18.82], [1.874, 5.671, 22.414], [5.978, 3.925, 22.838], [0.399, 9.173, 21.026], [6.109, 5.698, 17.442], [7.123, 5.673, 22.415], [1.874, 2.172, 22.414], [6.759, 9.435, 16.957], [7.123, 2.173, 22.415], [0.728, 3.922, 22.842], [3.169, 3.924, 22.783], [1.384, 8.76, 17.493], [4.227, 7.674, 19.024], [8.37, 2.175, 20.83], [5.357, 7.602, 17.196], [1.573, 0.576, 15.836], [3.17, 7.424, 22.786], [9.786, 7.422, 21.315], [4.537, 3.925, 21.31], [4.157, 9.455, 17.019], [9.669, 3.902, 19.122], [9.153, 5.894, 17.226], [10.409, 4.067, 17.276], [0.398, 5.672, 21.028], [3.676, 6.921, 16.198], [4.309, 0.36, 19.2], [9.17, 7.423, 15.053], [0.398, 2.172, 21.03], [0.368, 0.113, 10.902], [1.565, 2.995, 17.41], [9.557, 0.373, 19.143], [0.73, 7.422, 22.839], [1.875, 9.171, 22.414], [9.786, 3.922, 21.315], [1.77, 0.495, 18.737], [8.419, 7.424, 22.789], [8.42, 0.423, 22.787], [7.012, 0.405, 19.053], [8.224, 9.173, 18.75], [4.538, 0.426, 21.312], [7.913, 9.088, 15.261], [5.649, 9.175, 21.024], [7.062, 9.24, 13.495], [8.37, 5.676, 20.83], [6.779, 2.016, 17.118], [1.274, 5.698, 16.598], [7.818, 5.737, 15.46], [6.587, 7.408, 15.522], [7.572, 5.651, 10.511], [4.264, 1.912, 16.868], [8.165, 2.413, 15.38], [8.312, 3.963, 8.881], [2.966, 2.233, 18.765], [6.758, 3.971, 15.403], [2.162, 5.785, 14.195], [2.624, 2.363, 15.644], [3.625, 4.315, 16.007], [0.334, 4.526, 14.134], [2.491, 9.267, 15.77], [1.833, 3.104, 13.95], [5.594, 7.726, 11.963]]}, "structure_after_r2SCAN": {"cell_angstrom": [10.5, 10.5, 28.0], "elements": "Si Si O O Si O Si O O O O O Si O O O Si O O O O Si O O Si O O O O O Si O O O O O O Si O O Si O O O Si O O O O O O Si O Si O O O Si O Si Si O Si Si Si Si Si O Si O Si O O O O Hf O Hf O O Hf O O Hf Hf Hf O Hf Hf O Hf O O O O O O O O Hf Hf O O O Hf Hf O Hf O O O O O Hf O O Hf Hf O O O Hf O O O O O Hf O O O Hf Hf O O O O Hf Hf Hf O O O O O In O Li O In Li In O O In O Li Li O O", "tags": "1110110010101001010011110011100110001110111001110010000001111010000001102221222211111211211112222121222122122211211222111121112111222122112121211111111111111111", "positions_angstrom": [[9.711, 7.784, 11.541], [2.772, 6.105, 15.76], [9.66, 7.524, 9.932], [8.092, 8.083, 7.625], [0.07, 2.252, 8.795], [9.976, 9.328, 11.896], [3.524, 4.917, 7.65], [3.116, 3.634, 6.706], [4.198, 3.172, 11.283], [4.098, 6.416, 5.159], [1.916, 4.275, 11.406], [0.769, 2.7, 5.73], [1.315, 3.151, 12.428], [2.774, 8.664, 6.129], [2.64, 6.227, 7.292], [7.72, 1.523, 9.488], [5.498, 5.743, 5.791], [10.26, 3.132, 10.11], [1.29, 6.825, 5.203], [4.812, 10.078, 5.723], [1.793, 9.699, 10.127], [3.386, 4.503, 10.798], [9.515, 2.557, 17.056], [3.97, 0.454, 10.661], [6.309, 0.128, 5.917], [5.06, 5.32, 7.297], [6.871, 8.101, 18.662], [2.892, 7.978, 12.507], [3.348, 4.552, 9.194], [6.863, 2.955, 7.36], [2.055, 2.389, 6.686], [5.226, 2.105, 9.15], [1.414, 1.634, 11.907], [10.346, 6.828, 7.544], [1.585, 2.335, 8.244], [8.13, 5.674, 8.638], [10.206, 3.575, 12.589], [7.519, 0.862, 10.981], [6.167, 1.506, 11.59], [6.619, 6.899, 5.735], [9.21, 3.147, 11.373], [10.241, 0.736, 9.159], [3.952, 8.315, 10.08], [3.594, 10.123, 8.158], [2.75, 7.057, 5.898], [8.139, 7.449, 11.97], [4.039, 5.897, 11.304], [7.334, 9.753, 10.846], [6.418, 1.572, 5.158], [9.166, 7.465, 5.303], [8.89, 1.487, 11.662], [3.431, 10.082, 6.551], [10.021, 4.987, 5.792], [7.791, 7.989, 6.018], [2.642, 0.963, 6.188], [6.151, 4.342, 5.184], [6.517, 0.387, 7.502], [1.641, 7.453, 13.437], [0.364, 6.998, 12.442], [3.334, 9.774, 9.718], [4.838, 1.814, 10.702], [9.66, 3.036, 7.713], [4.088, 7.513, 11.486], [9.029, 7.041, 8.464], [10.364, 6.546, 5.933], [6.956, 3.012, 5.727], [6.589, 1.735, 8.387], [8.534, 3.008, 5.33], [9.867, 3.431, 6.138], [7.963, 4.019, 11.055], [7.002, 8.667, 12.067], [7.341, 9.453, 5.464], [5.945, 7.921, 22.733], [8.337, 9.67, 20.726], [3.137, 0.92, 22.681], [5.513, 4.252, 17.204], [5.616, 2.671, 20.922], [9.754, 0.917, 21.212], [5.944, 0.921, 22.734], [3.088, 9.672, 20.724], [0.075, 7.935, 16.417], [8.348, 0.951, 14.87], [4.428, 4.153, 18.909], [5.522, 0.9, 17.52], [0.326, 0.767, 17.266], [7.089, 9.67, 22.311], [9.394, 9.687, 16.854], [8.153, 2.578, 18.659], [4.503, 7.921, 21.207], [7.146, 4.364, 18.615], [2.964, 9.707, 18.61], [9.531, 4.557, 15.274], [9.402, 7.974, 19.082], [5.616, 6.17, 20.921], [3.087, 2.672, 20.724], [0.695, 0.917, 22.737], [3.087, 6.174, 20.725], [1.251, 8.422, 14.682], [8.385, 4.422, 22.686], [7.852, 6.332, 18.718], [1.841, 6.168, 22.312], [5.944, 4.422, 22.735], [0.366, 9.669, 20.924], [6.102, 6.17, 17.343], [7.09, 6.17, 22.312], [1.84, 2.668, 22.312], [6.735, 9.902, 16.859], [7.09, 2.67, 22.312], [0.695, 4.419, 22.74], [3.136, 4.42, 22.68], [1.354, 9.221, 17.386], [4.205, 8.161, 18.922], [8.337, 2.672, 20.727], [5.341, 8.071, 17.107], [1.52, 1.006, 15.725], [3.137, 7.921, 22.683], [9.753, 7.918, 21.212], [4.504, 4.422, 21.208], [4.125, 9.929, 16.92], [9.648, 4.397, 19.011], [9.13, 6.364, 17.108], [10.397, 4.539, 17.169], [0.365, 6.169, 20.925], [3.667, 7.378, 16.107], [4.275, 0.848, 19.098], [9.173, 7.9, 14.942], [0.364, 2.669, 20.927], [0.405, 0.243, 10.951], [1.545, 3.468, 17.299], [9.531, 0.852, 19.03], [0.697, 7.918, 22.736], [1.842, 9.667, 22.311], [9.753, 4.418, 21.213], [1.751, 0.972, 18.61], [8.386, 7.921, 22.686], [8.386, 0.919, 22.684], [6.988, 0.881, 18.96], [8.196, 9.641, 18.656], [4.504, 0.922, 21.209], [7.897, 9.541, 15.175], [5.615, 9.671, 20.921], [7.089, 9.561, 13.36], [8.337, 6.173, 20.727], [6.765, 2.485, 17.028], [1.278, 6.164, 16.578], [7.818, 6.191, 15.313], [6.586, 7.866, 15.439], [7.58, 5.716, 10.509], [4.265, 2.365, 16.77], [8.153, 2.882, 15.287], [8.286, 3.956, 8.903], [2.941, 2.716, 18.67], [6.75, 4.434, 15.31], [2.156, 6.094, 14.192], [2.63, 2.764, 15.585], [3.636, 4.758, 15.991], [0.357, 4.866, 13.99], [2.464, 9.713, 15.656], [1.857, 3.454, 13.883], [5.59, 7.879, 11.97]]}, "run_times": ["melt and quench of 2 cells with the learned potential PET-MAD, 64 runs (160 atoms): 4,083 to 8,524 s each on 4 vCPUs (AMD EPYC).", "r²SCAN relaxation, 127 runs (160 atoms): 105 to 904 s each on 16 vCPUs (AMD EPYC, Intel Xeon).", "HSE06 single point, 4 runs (160 atoms): 442 to 1,433 s each on 16 vCPUs (AMD EPYC, Intel Xeon)."]}